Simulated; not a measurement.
{"formula": "ZnBeSe2", "space_group": "I-42d", "property": "electric field gradients and quadrupole couplings", "method": {"name": "r²SCAN", "program": "dft", "known_error": "In our tests on 74 crystals, 83 quadrupole couplings of various elements lay typically 10% from the measured ones, and within 25% four times in five, though small ones can be far off."}, "notes": ["The gradients are for atoms at rest. Vzz is the tensor's principal value of largest size. A coupling is the size of eQVzz/h, for the isotope's tabulated quadrupole moment Q (Stone, IAEA, INDC(NDS)-0833, 2021).", "The remaining notes are on the crystal's structure and ground state.", "The gap in r²SCAN is typically 20 to 30% too narrow, by our tests."], "values": {"sites": {"Zn": {"Vzz_1e21_V_per_m2": 1.1, "asymmetry": 0.0, "Vzz_axis": "along c", "isotope": "67Zn", "quadrupole_coupling_size_MHz": 3.26, "highest_NQR_line_MHz": 0.977}, "Be": {"Vzz_1e21_V_per_m2": -0.032, "asymmetry": 0.0, "isotope": "9Be", "quadrupole_coupling_size_MHz": 0.041, "highest_NQR_line_MHz": 0.021}, "Se": {"Vzz_1e21_V_per_m2": -1.38, "asymmetry": 0.12}}}, "structure": {"cell": {"a": 5.434, "c": 10.708}, "sites": [["Zn", "4a", 0, 0, 0], ["Be", "4b", 0, 0, 0.5], ["Se", "8d", 0.2813, 0.25, 0.125]], "relaxed_in": "r²SCAN", "starting_structure": "a calculated one, made by putting other elements into a structure from the Materials Project or the Crystallography Open Database and relaxing it with the learned potential PET-OMat"}, "ground_state": {"method": "r²SCAN", "program": "dft", "energy_above_hull_meV_per_atom": 10, "magnetic_order": "none"}, "run_times": {"this_property": ["r²SCAN single point with electric field gradients (8 atoms, 245 k-points): 9 s on 4 vCPUs (Intel Xeon)."]}}